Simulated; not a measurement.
{"formula": "CaO", "space_group": "Fm-3m", "property": "point defect", "of": {"defect": "Co on Ca's site"}, "method": {"name": "HSE06 supercell at one k-point, with the atoms held where r²SCAN left them after a search in PBEsol, and corrected for its size", "program": "VASP 6.6.1, with our DFT code for the band gap and the permittivities, and pydefect 0.10.1 for the correction", "known_error": "Twelve levels of V to Ni in five semiconductors, none an oxide or halide, lay 0.2 eV too near the valence band on average and up to 0.75."}, "notes": ["Where Co has a partly filled d or f shell, its levels are less sure, since its structures and spins are r²SCAN's, and a hybrid too can misplace such a shell.", "The remaining notes are on the crystal's structure and ground state.", "The gap in r²SCAN is typically 20 to 30% too narrow, by our tests."], "caution": "Some of these results are doubtful; see the notes after them.", "values": {"host_band_gap_eV": 5.31, "stable_charges": [1, 0, -1], "transition_levels": [{"charges": "+1/0", "above_valence_band_eV": 1.31, "below_conduction_band_eV": 4.01}, {"charges": "0/-1", "above_valence_band_eV": 3.83, "below_conduction_band_eV": 1.49}]}, "structure": {"cell": {"a": 4.795}, "sites": [["Ca", "4a", 0, 0, 0], ["O", "4b", 0.5, 0.5, 0.5]], "relaxed_in": "r²SCAN", "starting_structure": "a measured one from the Crystallography Open Database"}, "ground_state": {"method": "r²SCAN", "program": "our DFT code", "energy_above_hull_meV_per_atom": 0, "magnetic_order": "none"}, "notes_on_the_results": {"notes": ["Charges from +3 to −1 were calculated, in a supercell of 54 atoms whose images lie 10.2 Å apart. There, at one mean-value k-point, away from Γ, VASP relaxed 24 defect structures with PBEsol, and then, with r²SCAN, the best at each charge that the defect held. A relaxation stops, often at its first step in the second functional, once it is predicted to gain under 4 meV more in the first or 8 meV in the second, and that gain is counted. One that runs out of steps may have up to 50 meV left. The size correction (after Kumagai and Oba) uses a static permittivity of 14.0.", "VASP then ran HSE06 on five of the defect's structures and on the perfect cell, with the atoms held. Those are the states that were stable in r²SCAN or might become so, and the hybrid hasn't tested any other charge. The valence-band top is the perfect cell's highest level, moved by r²SCAN's step from its k-point to the true top, and the gap of 5.3 eV is HSE06's by our DFT code.", "As the Fermi level rises through the gap, the defect's charge goes from +1 to 0, then −1. (+1/0) lies 1.31 eV above the valence-band top and 4.01 eV below the conduction-band bottom. (0/−1) lies 3.83 eV above the valence-band top and 1.49 eV below the conduction-band bottom.", "Counting from the valence-band top, the study from r²SCAN's energies, in the same gap, has (+2/+1) at 0.53 eV; (+1/0) at 1.72 eV; (0/−1) at 3.53 eV.", "At a charge of +1, with four unpaired electrons and 79% of the atoms' spin on one Co, it has 6 O at 1.90 to 2.37 Å, where Ca had 6 O at 2.40 Å. At a charge of 0, with three unpaired electrons and 91% of the atoms' spin on one Co, it has 6 O at 2.23 to 2.43 Å, where Ca had 6 O at 2.40 Å. At a charge of −1, with two unpaired electrons and 94% of the atoms' spin on one Co, it has 6 O at 2.41 to 2.48 Å, where Ca had 6 O at 2.40 Å.", "Places off the site weren't searched at a charge of +1, and so small an ion may lie lower at one. Only the nearest neighbours are listed, so longer bonds may be left out.", "HSE06 often makes so wide a gap too narrow, by a few tenths of an eV or, in the widest, by over 2 eV, so levels may lie further from one edge or both than is given, and one just inside the true gap may be missed."]}, "run_times": {"this_property": ["Our DFT code, r²SCAN single point (2 atoms, 7×7×7 k-mesh): 4 s on 4 vCPUs (Intel Xeon).", "Our DFT code, HSE06 single point (2 atoms, 6×6×6 k-mesh): 2 s on 16 vCPUs (Intel Xeon).", "Our DFT code, r²SCAN single point with band energies (2 atoms, 9×9×9 k-mesh, bands at 4 k-points): 4 s on 4 vCPUs (Intel Xeon).", "Our DFT code, r²SCAN DFPT Γ-point phonons, permittivity and Born charges with their ground state (2 atoms, 7×7×7 k-mesh, 7×7×7 k-mesh for the density and further k-points of its own for the field's response): 7 s on 4 vCPUs (Intel Xeon).", "pydefect, finite-size charge corrections, 29 runs: 2 to 3 s each on 4 vCPUs, summing to 67 s.", "Its runs, timed or not, include those on the perfect crystal, and the semilocal search for the defect's structures."]}}